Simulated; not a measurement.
{"fragment": "cyclo[CCHCHCHCH]", "formula": "C5H4", "face": "ε-TaN(10-11)", "about": "Part of a network of reactions for the thermal atomic layer deposition of TaN on itself. The slab was cut from the crystal at rev-vdW-DF2's lattice (a = 5.210, c = 2.913 Å), and is 9.2 Å thick, with its lowest 58% of atoms held and N outermost. In rev-vdW-DF2 it had the lowest surface energy of 12 endings with the film's own formula, of 4 low-index faces that aren't polar, each in its smallest cell. In rev-vdW-DF2's tests of this slab with Cl, CO and an adatom, a finer k-mesh than the energies' moved an energy of adsorption by up to 0.02 eV (0.7%), a wider cell (where the site was the same) by 0.006 eV (0.3%), and more held layers by 0.03 eV (1.1%), where the percentages are of those energies' mean size. Vibrations are taken on a rigid slab, so by the reduced mass the stretch of a bond to one of its N, other than H's, can be a quarter or more too low. The film is taken to be this form of the crystal, though it may grow in another, or be amorphous.", "method": "Plane-wave PAW DFT. rev-vdW-DF2 made the structures and vibrations, from starts that learned potentials proposed, and r²SCAN+rVV10, optB88-vdW and RPBE are single points on those structures. optB88-vdW is close kin to rev-vdW-DF2, so their agreement shows little, and RPBE has no dispersion, so it binds large fragments too weakly. A star marks what is adsorbed. Each fragment is alone in its cell on a clean face, where a film that grows is crowded and rough. Energies are electronic, with no zero-point energy unless they say so. The slab is Ta48N48, with its lowest 56 atoms held, in a cell of 1.12 nm² by 25 Å, with a dipole correction. Its k-mesh is 2×2 shifted for structures and 3×3 shifted for energies, which are extrapolated from a Gaussian smearing of 0.2 eV. Each energy had a search for lower electronic states. rev-vdW-DF2's also tested for a magnet, and the other methods have spin only where it found one. Free molecules and solids were relaxed in rev-vdW-DF2 too, in cells and meshes of their own, and each method has one cutoff for them and the slab. Atoms count as bonded within 1.22 times the sum of their covalent radii plus 0.1 Å, and hollows of different stacking aren't told apart. Wavenumbers are with the slab held still, so by the reduced mass the stretch of a bond to one of its atoms is too low, by up to about half where that atom is much the lighter.", "search": "The learned potential PET-MAD relaxed 112 starts, which were made by docking it at random sites. It then tried 96 changes to the lowest. Another learned potential relaxed 144 more starts. DFT relaxed 3 of the proposed structures.", "known_errors": ["Against 9 binding energies of H, O and small molecules on Ru, Rh and Ir, derived from measurements, the mean absolute error was 0.33 eV (29% of the mean size) in rev-vdW-DF2, 0.49 (43%) in r²SCAN+rVV10, 0.33 (29%) in optB88-vdW and 0.29 (25%) in RPBE. In rev-vdW-DF2, all of them were too strong. RPBE's error is mostly that of NH₃ and two alkanes, which it binds too weakly or not at all. In rev-vdW-DF2, 7 differences between them of over 0.2 eV (0.61 on average) were 25% off, and 100% had the right sign. So rev-vdW-DF2 missed our pass mark (0.2 eV and 25%, with differences under 50% off and 85% right in sign). Trends between faces are barely tested. No measured case had a halogen, a precursor or a large ligand, or was on Mo or a compound.", "A random 75 early fragments were searched again, about three times as hard and from another seed. In rev-vdW-DF2 that found a state over 0.1 eV lower (3% of a mean formation energy) in 6 of them, by at most 0.8 eV. The larger ones among them had had about 50 to 65 starts on PET-MAD, where later ones have 112."], "first_starts_that_became_something_else_on_PET-MAD": {"cyclo[CCCHCHCH]* + H*": 2}, "formation_energy_eV": {"reaction": "5 CH4(g) → cyclo[CCHCHCHCH]* + 8 H2(g)", "rev-vdW-DF2": 3.84, "r²SCAN+rVV10": 4.33, "optB88-vdW": 3.8, "RPBE": 5.55, "range": "1.75 eV, 40% of their mean size (0.53 eV without RPBE)", "signs": "agree"}, "in_rev-vdW-DF2": {"bonded": "C to 2 Ta (×2); C to 1 Ta (×3)", "bonds_to_the_slab_Å": {"C1–Ta(s)": [2.25, 2.4], "C2–Ta(s)": [2.47], "C4–Ta(s)": [2.5], "C6–Ta(s)": [2.47], "C8–Ta(s)": [2.35, 2.74]}, "own_bonds_Å": {"C1–C2": 1.42, "C2–H3": 1.09, "C2–C4": 1.43, "C4–H5": 1.09, "C4–C6": 1.41, "C6–H7": 1.09, "C1–C8": 1.47, "C6–C8": 1.43, "C8–H9": 1.1}, "bader_charge_e": -0.9, "bader_charges_e": {"C1": -0.48, "C2": -0.12, "H3": 0.07, "C4": -0.15, "H5": 0.06, "C6": -0.1, "H7": 0.07, "C8": -0.33, "H9": 0.08}, "work_function_eV": {"clean": 4.28, "with_it": 3.98}, "d_band_centre_of_the_bonded_atoms_when_clean_eV": 0.94, "largest_move_of_a_slab_atom_Å": 0.23, "wavenumbers_cm-1": "126 174 209 262 315 350 582 636 804 832 835 869 909 925 1002 1029 1053 1101 1161 1260 1321 1376 1410 2957 3129 3144 3154", "poses_and_their_eV_above_it_on_the_structures_mesh": [["C to 2 Ta (×2); C to 1 Ta (×3)", 0.0], ["C to 3 Ta; C to 1 Ta (×2); C to 2 Ta", 0.15], ["C to 1 N and 2 Ta; C to 2 Ta (×2); C to 1 Ta (×2)", 0.59]], "structure_Å": "C1 0.00 0.00 0.98; C2 -0.43 1.21 1.59; H3 -1.45 1.57 1.57; C4 0.68 1.94 2.12; H5 0.64 2.90 2.62; C6 1.84 1.16 1.91; H7 2.85 1.42 2.21; C8 1.45 -0.01 1.17; H9 2.10 -0.89 1.10; Ta(s) -1.10 -0.90 -0.76; Ta(s) 1.01 1.73 -0.35; Ta(s) 2.37 -0.91 -1.25"}, "run_times": ["a search for a fragment's poses with the learned potential PET-MAD (105 atoms): 648 s on 16 vCPUs (AMD EPYC).", "relaxations with a learned potential, and not DFT (105 atoms): 17 s on one shared H100.", "rev-vdW-DF2 relaxation of a slab, 4 runs (96 to 105 atoms): 72 to 286 s each on 16 vCPUs (AMD EPYC, Intel Xeon).", "rev-vdW-DF2 single point on a slab, with a search for lower electronic states, 3 runs (96 to 105 atoms): 51 to 2,650 s each on 16 vCPUs (Intel Xeon).", "r²SCAN+rVV10 single point on a slab, with a search for lower electronic states, 2 runs (96 to 105 atoms): 514 to 760 s each on 16 vCPUs (Intel Xeon).", "optB88-vdW single point on a slab, with a search for lower electronic states, 2 runs (96 to 105 atoms): 78 to 113 s each on 16 vCPUs (AMD EPYC).", "RPBE single point on a slab, with a search for lower electronic states, 2 runs (96 to 105 atoms): 124 to 153 s each on 16 vCPUs (AMD EPYC, Intel Xeon).", "rev-vdW-DF2 force constants of an adsorbate by finite differences in the DFT code, 2 runs (105 atoms): 897 to 1,141 s each on 16 vCPUs (AMD EPYC, Intel Xeon)."]}